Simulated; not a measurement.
{"formula": "KPb2LaSe4", "space_group": "P2/m", "property": "refractive index and optical absorption", "method": {"name": "r²SCAN+rVV10 by independent particles, moved to HSE06's gap, without excitons, local fields, phonons or spin–orbit coupling", "program": "dft", "known_error": "In our tests on 54 crystals with direct gaps over 1.2 eV, it missed the refractive index measured below the gap by 3% on average, while Abbe numbers were about a quarter too high, and absorption near the edge was often only half the measured."}, "notes": ["If p, d or f levels of Pb form a band edge, spin–orbit coupling mixes them, which can brighten a weak or forbidden transition, though not one that parity forbids, and can shrink the spread between polarisations. r²SCAN+rVV10 misplaces the f levels of La, so the transitions from or to them are unreliable.", "The onsets share the error of HSE06's gap. In our tests on 56 compounds of Tl, Pb or Bi, HSE06 without spin–orbit coupling missed the measured gap by 0.5 eV on average, and was usually too wide.", "Coordinates of k are in the reciprocal axes of the conventional cell.", "The remaining notes are on the crystal's structure and ground state.", "Without spin–orbit coupling, the gap in r²SCAN+rVV10 of a compound of Pb, Bi or Po can be far wider than the real one, as it is in PbTe and Bi₂Te₃.", "With spin–orbit coupling a gap in r²SCAN+rVV10 is usually too narrow, so it needn't be nearer the real one than the gap without."], "caution": "Some of these results are doubtful; see the notes after them.", "structure": {"cell": {"a": 7.6, "b": 4.383, "c": 7.575, "beta": 108.61}, "sites": [["K", "1a", 0, 0, 0], ["Pb", "1e", 0.5, 0.5, 0], ["Pb", "1g", 0.5, 0, 0.5], ["La", "1f", 0, 0.5, 0.5], ["Se", "2m", 0.2455, 0, 0.7376], ["Se", "2n", 0.2539, 0.5, 0.2674]], "relaxed_in": "r²SCAN+rVV10", "starting_structure": "a calculated one from the Alexandria database"}, "values": {"refractive_index_at_long_wavelengths": 2.86, "electronic_permittivity": 8.2, "refractive_index_at_589_nm": 3.25, "refractive_index_at_589_nm_by_polarisation": {"at 53° from c": 3.15, "along b": 3.24, "at 34° from a": 3.37}, "birefringence_at_long_wavelengths": 0.133, "birefringence_at_589_nm": 0.213, "abbe_number": null, "onset_of_direct_absorption_at_1_per_μm_eV": 2.34, "onset_above_band_gap_eV": 0.5, "onset_of_direct_absorption_at_10_per_μm_eV": 3.01, "direct_absorption_at_589_nm_per_μm": 0.25, "efficiency_of_an_ideal_solar_cell_0.5_μm_thick_by_direct_absorption_percent": 14.1}, "ground_state": {"method": "r²SCAN+rVV10", "program": "dft", "energy_above_hull_meV_per_atom": 57, "magnetic_order": "none"}, "notes_on_the_results": {"notes": ["Every transition is moved up by 0.25 eV, which makes the least direct gap 1.85 eV, as in HSE06. That is also its band gap.", "The transition across r²SCAN+rVV10's least direct gap, at the zone-boundary point k = (0.5, 0, 0), is weak: its Kane energy 2|p|²/m is 0.21 eV, as a mean over polarisations. The first transition at that point whose mean Kane energy is 1 eV or more lies 0.68 eV higher.", "Direct absorption that is under 1 per μm, but can still matter in a thick piece, begins at the least direct gap of 1.85 eV.", "Some polarisation reaches 1 per μm at 2.31 eV, and at 2.45 eV all of them do, a spread of 0.14 eV. The first polarisation lies at 32° from c and the last at 6° from a, 71° apart.", "Up to 9 eV, the mean ε₂, smoothed by 0.1 eV, has a peak of 18 at 3.9 eV.", "Light of 589 nm lies above the direct gap, so the index there is the real part of a complex one, which we haven't tested and which can change fast with the wavelength. The mean index rises by 0.3947 from 656 to 486 nm, for an Abbe number of 5.7, which doesn't count, since the crystal absorbs at or near those wavelengths.", "Sunlight (AM1.5G) offers 18.3 mA/cm² above the band gap of 1.85 eV, of which a film 500 nm thick on a mirror, with no reflection at its front, absorbs 10.0. With only the radiative loss of a perfect absorber with that gap, a film's efficiency would be 14.1%.", "Spin–orbit coupling, which is left out, narrows the least direct gap by 0.51 eV, and may move the onsets by as much. The absorption at 589 nm could then be much stronger. A solar cell's efficiency could be far from this one."]}, "run_times": {"this_property": ["HSE06 single point with band energies (8 atoms, 48 k-points, bands at 6 k-points): 38 s on 16 vCPUs (Intel Xeon).", "r²SCAN+rVV10 single point with independent-particle optics (8 atoms, 80 k-points, 111 bands, k·p interpolation between the k-points): 87 s on 4 vCPUs (Intel Xeon).", "r²SCAN+rVV10 single point with independent-particle optics (8 atoms, 80 k-points, 1 k-point for the optics, 28 empty bands): 35 s on 4 vCPUs (Intel Xeon).", "Together these used 18 vCPU-minutes."]}}